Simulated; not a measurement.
{"formula": "RbMgUCl6", "space_group": "P-31c", "property": "electric field gradients and quadrupole couplings", "method": {"name": "r²SCAN+U (U = 1 eV on uranium)", "program": "dft", "known_error": "In our tests on 74 crystals, none a known magnet or with a U, 83 quadrupole couplings lay typically 10% from the measured ones, but small ones can be far off, and in four salts with nearly degenerate d orbitals Fe's Mössbauer splittings were mostly 1.6 to 3 times too large."}, "notes": ["The gradients are for atoms at rest. Vzz is the tensor's principal value of largest size. A coupling is the size of eQVzz/h, for the isotope's tabulated quadrupole moment Q (Stone, IAEA, INDC(NDS)-0833, 2021).", "Spin–orbit coupling is left out, which can move the gradients at and beside U. In our tests it moved some heavy elements' by next to nothing, and Bi's in Bi₂Se₃ by over half.", "The gradients are those of the magnetic state, whose order, uneven filling of the orbitals or slight distortion can give a site a gradient or an asymmetry that the structure's symmetry forbids. Where it makes a site's atoms differ, the largest is given. An NQR line leaves out the hyperfine field of that order, which would split it.", "The remaining notes are on the crystal's structure and ground state.", "The ground state's moments on uranium are the spins alone, without the orbital moments that spin–orbit coupling brings. The real moments on uranium, and their order, may be quite different, or they may vanish.", "In our tests on UO₂, CeO₂ and CeF₃, the gap in r²SCAN+U was about 1 to 3 eV too narrow (against the measured gaps in Chen and Kaltsoyannis, J. Phys. Chem. C 126, 11426, 2022; Lukens et al., Chemical Science, 2023; and Itoh et al., Journal of Luminescence, 2009).", "With spin–orbit coupling a gap in r²SCAN+U is usually too narrow, so it needn't be nearer the real one than the gap without.", "r²SCAN+U can choose the wrong magnetic order, or give one to a crystal that really has none."], "caution": "The crystal's structure or ground state is in some doubt; see the notes after the results.", "structure": {"cell": {"a": 6.939, "c": 14.219}, "sites": [["Rb", "2b", 0, 0, 0], ["Mg", "2c", "1/3", "2/3", 0.25], ["U", "2d", "2/3", "1/3", 0.25], ["Cl", "12i", 0.0275, 0.3843, 0.1458]], "relaxed_in": "r²SCAN+U (U = 1 eV on uranium)", "starting_structure": "a calculated one from the Alexandria database"}, "values": {"sites": {"Rb": {"Vzz_1e21_V_per_m2": -1.42, "asymmetry": 0.0, "isotope": "87Rb", "quadrupole_coupling_size_MHz": 4.58, "highest_NQR_line_MHz": 2.29}, "Mg": {"Vzz_1e21_V_per_m2": -0.133, "asymmetry": 0.0, "isotope": "25Mg", "quadrupole_coupling_size_MHz": 0.639, "highest_NQR_line_MHz": 0.192}, "U": {"Vzz_1e21_V_per_m2": null}, "Cl": {"Vzz_1e21_V_per_m2": -4.18, "asymmetry": 0.6, "Vzz_axis": "at 90° to its shortest bond (to Mg)", "isotope": "35Cl", "quadrupole_coupling_size_MHz": 8.26, "highest_NQR_line_MHz": 4.37}}}, "ground_state": {"method": "r²SCAN+U", "program": "dft", "energy_above_hull_meV_per_atom": 41, "magnetic_order": "ferromagnetic", "kind_of_order_is_decided_in_this_method": false}, "notes_on_the_results": {"notes": ["In 10²¹ V/m², Vzz comes out as +10.8 (asymmetry 0.00) at U. That isn't given as a value, since the f shell may be partly filled, and this calculation can't be relied on for which of its orbitals are filled.", "By Löwdin's projections, Cl's p orbital along the axis of Vzz holds 1.91 electrons, and the two across it 1.84 each on average. These counts move charge from anions to cations, so they compare only between sites with like neighbours, and to about 0.03 electron. In our tests an imbalance of under 0.2 electron followed the gradient poorly.", "The remaining notes are on the crystal's structure and ground state.", "The magnetic order is undecided, since the lowest states are too close to rank with confidence.", "The electrons with a U may settle in several states, and this is the lowest that a search found in this cell."]}, "run_times": {"this_property": ["r²SCAN+U single point with electric field gradients (18 atoms, 75 k-points, spin-polarised): 20 s on 16 vCPUs (Intel Xeon).", "r²SCAN+U single point (18 atoms, 75 k-points, spin-polarised): 42 s on 16 vCPUs (Intel Xeon).", "Together these used 17 vCPU-minutes."]}}